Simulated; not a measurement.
{"material": "amorphous SiO₂/largely crystalline HfO₂ with an oxide layer of 50% Lu and 50% Sc", "family": "dipole layers between amorphous silica and largely crystalline hafnia", "design": {"dopant": "Sc", "codopant": "Lu", "share": 50}, "added_cations_1e14_per_cm2": {"Lu": 3.63, "Sc": 3.63}, "method": "Learned potentials made this structure. NEP89 quenched the two films, and PET-MAD relaxed them, and then, with every mass set to 25 u, melted the middle of the stack at 5000 K, held it at 3200 K for 4.5 ps, cooled it to 1400 K in 9 ps and then to 100 K, and relaxed it. r²SCAN at 500 eV (PAW, Γ point, dipole correction) then relaxed it for up to 12 steps, towards 0.12 eV/Å. Atoms tagged 0 stayed where the potentials put them, and those tagged 2 moved as one body. The undoped stacks' and crystalline oxides' values were calculated beforehand in the DFT code, with the same PAW files. A threshold shift is the vacuum step of a blank, which is the same stack with a layer of HfO₂, less this stack's.", "check_against_measurements": "This method missed its check: for six elements, differences between mean shifts were 0.32 V off, where 0.25 was allowed and predicting no change gives 0.44. That supports a large change's direction, and not its size. The other quantities are unchecked. No measured shift was compared for Lu. Measured with Sc alone, in other stacks: −0.05 V for a whole film of its oxide, with fixed charge taken out (Adachi et al., ECS Transactions 11(4), 157, 2007).", "limits": "There is no silicon channel, gate metal or fixed charge, and the layer was put at the interface by hand. The potentials have no explicit long-range electrostatics. PET-MAD's energies favour large dipoles more than r²SCAN's do, so it probably exaggerates differences between layers. The slab's free faces can set its gap. The melt's height is fixed by an assumed volume for each oxide, which the added thickness mostly repeats.", "note": "This is one small glass. Its step scatters from glass to glass by 0.6 to 1.2 V, depending on the layer, so only the mean of many is a prediction. A state's shares are as the DFT code divides it among the atoms, and another division would give other shares.", "zero_of_the_shifts": "The blank only adds HfO₂ to HfO₂, which should shift nothing, yet its vacuum step lies 0.26 ± 0.05 V from that of the stack with no layer, for an unknown cause. So the zero of these shifts is unsure by about that much, and those from the blank were mostly more negative than the measured ones. This layer's mean shift is negative from the blank and positive from the stack with no layer, so the calculation doesn't show which way it moves a threshold.", "threshold_shift_of_all_cells_V": {"mean": -0.151, "standard_error": 0.079, "cells": 128, "mean_from_the_stack_with_no_layer": 0.113}, "r2SCAN": {"vacuum_step_hafnia_less_silica_eV": -0.639, "slab_gap_eV": 4.454, "highest_filled_state_shares": {"O": 0.95, "Si": 0.0, "Hf": 0.04, "Sc": 0.0, "Lu": 0.0}, "lowest_empty_state_shares": {"O": 0.65, "Si": 0.14, "Hf": 0.07, "Sc": 0.07, "Lu": 0.07}, "threshold_shift_V": -1.056, "largest_force_left_eV_per_angstrom": 0.217, "dopants": {"Lu": {"effective_coordination_number": 4.65, "oxygen_bond_angstrom": 2.187, "share_of_its_oxygens_on_Si": 0.53, "share_of_its_oxygens_on_Hf": 0.47}, "Sc": {"effective_coordination_number": 5.25, "oxygen_bond_angstrom": 2.086, "share_of_its_oxygens_on_Si": 0.0, "share_of_its_oxygens_on_Hf": 0.95}}, "Si_O_Si_bridges": 44, "oxygens_on_one_Si": 8, "O_O_bonds": 0}, "structure_from_the_learned_potentials": {"cell_angstrom": [10.5, 10.5, 29.0], "elements": "O O O O O Si Si O O O O O O O Si O O Si O O O Si Si Si Si O O Si O O O Si O Si O O O O O O O Si O O O Si O Si O O Si Si O O Si O Si O O Si Si O O O Si O Si O O Si O Si O O O O Hf Hf O Hf Hf O O O O O O O O Hf O O Hf Hf O Hf O Hf Hf O O O Hf O Hf Hf O Hf O Hf O O O O Hf O Hf Hf O Hf O Hf O Hf O O O O O O O O O O O O O O O Hf Hf Hf O O O O O O O Sc O O O Sc O Lu Lu Sc O Sc Lu Lu O O", "tags": "00010000110000011110000101110100111110010010011010111110110100111001111021121221221111122221212221111121122211212212122211121112221211222121211211111111111111111111", "positions_angstrom": [[8.595, 2.858, 5.26], [7.49, 2.323, 7.57], [4.572, 2.184, 7.854], [10.15, 4.493, 18.098], [8.938, 7.068, 8.511], [7.246, 3.088, 6.161], [4.482, 1.883, 6.265], [7.182, 4.684, 6.444], [10.371, 4.886, 11.604], [4.053, 2.271, 10.51], [0.291, 10.341, 7.924], [3.583, 8.041, 5.808], [9.866, 8.601, 6.218], [5.073, 6.066, 6.372], [10.054, 2.414, 5.862], [3.799, 3.673, 15.112], [2.202, 6.345, 11.867], [5.106, 1.706, 9.375], [2.528, 1.498, 12.424], [5.875, 2.416, 5.581], [7.478, 7.368, 6.41], [3.532, 6.531, 6.412], [8.811, 2.454, 8.492], [5.513, 7.61, 11.18], [6.568, 6.095, 6.947], [9.064, 3.671, 9.493], [2.717, 10.082, 10.56], [3.727, 2.541, 12.067], [2.935, 6.519, 7.933], [3.443, 4.934, 9.933], [10.207, 0.818, 5.524], [3.209, 9.513, 6.396], [3.294, 4.075, 12.33], [2.534, 10.394, 12.143], [3.789, 9.868, 13.075], [6.438, 0.324, 13.253], [8.967, 1.121, 9.474], [2.65, 5.409, 5.598], [6.499, 6.269, 8.568], [6.532, 1.963, 10.038], [4.184, 0.282, 6.02], [2.167, 3.931, 6.139], [1.042, 5.958, 9.608], [8.343, 9.506, 8.037], [10.048, 2.59, 7.472], [7.72, 6.651, 9.57], [2.062, 0.974, 18.218], [9.527, 10.202, 8.934], [8.067, 5.572, 10.702], [0.786, 3.398, 5.436], [3.478, 5.416, 11.476], [5.363, 9.645, 13.513], [10.211, 9.401, 10.119], [4.917, 6.16, 11.695], [0.702, 6.224, 11.201], [2.064, 4.099, 7.774], [3.78, 9.531, 9.47], [4.39, 8.196, 10.184], [1.741, 9.798, 5.8], [8.975, 4.246, 11.021], [8.673, 8.107, 7.242], [3.147, 9.31, 7.998], [10.38, 7.527, 11.728], [4.985, 0.074, 9.324], [10.236, 9.184, 11.732], [3.262, 2.797, 5.735], [2.335, 5.307, 8.844], [6.971, 7.78, 10.492], [8.696, 2.114, 15.253], [5.233, 3.299, 14.479], [1.114, 9.712, 12.525], [0.245, 10.005, 6.334], [3.88, 2.681, 23.673], [2.222, 4.666, 17.785], [0.872, 2.524, 16.268], [1.438, 2.68, 23.734], [9.024, 7.868, 16.267], [2.587, 4.429, 23.308], [9.088, 7.929, 21.72], [1.019, 9.742, 18.353], [10.499, 6.179, 22.21], [9.128, 9.684, 23.67], [7.697, 6.138, 19.647], [4.953, 6.157, 20.02], [2.47, 9.624, 19.819], [10.213, 9.743, 20.033], [1.049, 9.777, 16.248], [9.128, 2.684, 23.672], [6.686, 2.682, 23.727], [2.586, 0.929, 23.307], [6.367, 0.932, 21.909], [7.654, 9.686, 19.813], [7.833, 4.431, 23.301], [3.528, 4.497, 19.653], [1.438, 9.678, 23.732], [0.001, 2.681, 22.204], [9.09, 0.938, 21.716], [8.787, 4.386, 19.536], [3.511, 0.979, 19.627], [4.986, 2.644, 20.048], [2.433, 2.831, 19.74], [5.639, 9.15, 15.036], [2.587, 7.928, 23.31], [7.917, 6.486, 15.318], [6.118, 2.59, 18.295], [5.249, 6.182, 22.2], [6.363, 4.432, 21.91], [7.834, 7.93, 23.302], [8.813, 9.694, 15.592], [6.132, 9.668, 18.467], [3.84, 0.932, 21.722], [3.392, 6.724, 15.235], [6.687, 6.182, 23.725], [3.88, 9.684, 23.679], [8.825, 0.917, 19.557], [3.838, 7.935, 21.723], [8.762, 7.892, 19.653], [7.836, 0.932, 23.299], [1.115, 0.93, 21.918], [0.002, 9.679, 22.203], [10.167, 2.635, 19.978], [3.654, 5.103, 16.385], [4.937, 8.026, 18.159], [5.249, 2.681, 22.201], [0.307, 6.948, 15.938], [10.049, 8.009, 18.121], [4.973, 9.709, 20.113], [1.113, 4.432, 21.922], [1.44, 6.179, 23.74], [3.883, 6.182, 23.676], [5.504, 5.912, 16.469], [6.688, 9.682, 23.728], [5.738, 8.27, 12.666], [10.173, 6.227, 20.076], [9.084, 4.437, 21.717], [3.836, 4.435, 21.72], [9.128, 6.181, 23.681], [6.083, 2.544, 15.695], [1.115, 7.926, 21.921], [3.544, 7.896, 19.61], [5.249, 9.682, 22.204], [0.965, 2.791, 18.193], [2.162, 7.92, 17.878], [6.365, 7.932, 21.911], [7.492, 8.02, 17.809], [7.627, 2.6, 19.686], [4.974, 2.411, 13.127], [10.055, 0.903, 17.947], [4.748, 4.208, 18.052], [1.916, 8.004, 15.832], [4.867, 0.859, 18.114], [8.996, 10.032, 12.258], [7.427, 4.206, 17.737], [0.853, 6.225, 18.4], [6.183, 4.599, 14.197], [7.23, 0.602, 15.402], [7.701, 1.208, 11.65], [6.162, 6.271, 18.313], [7.3, 0.812, 17.735], [10.323, 0.976, 15.874], [7.831, 4.114, 15.631], [5.861, 6.838, 14.671], [2.395, 6.205, 19.807], [8.454, 3.114, 12.013]]}, "structure_after_r2SCAN": {"cell_angstrom": [10.5, 10.5, 29.0], "elements": "O O O O O Si Si O O O O O O O Si O O Si O O O Si Si Si Si O O Si O O O Si O Si O O O O O O O Si O O O Si O Si O O Si Si O O Si O Si O O Si Si O O O Si O Si O O Si O Si O O O O Hf Hf O Hf Hf O O O O O O O O Hf O O Hf Hf O Hf O Hf Hf O O O Hf O Hf Hf O Hf O Hf O O O O Hf O Hf Hf O Hf O Hf O Hf O O O O O O O O O O O O O O O Hf Hf Hf O O O O O O O Sc O O O Sc O Lu Lu Sc O Sc Lu Lu O O", "tags": "00010000110000011110000101110100111110010010011010111110110100111001111021121221221111122221212221111121122211212212122211121112221211222121211211111111111111111111", "positions_angstrom": [[8.595, 2.858, 5.26], [7.49, 2.323, 7.57], [4.572, 2.184, 7.854], [9.706, 4.098, 17.226], [8.938, 7.068, 8.511], [7.246, 3.088, 6.161], [4.482, 1.883, 6.265], [7.182, 4.684, 6.444], [10.387, 4.865, 11.582], [3.878, 2.203, 10.333], [0.291, 10.341, 7.924], [3.583, 8.041, 5.808], [9.866, 8.601, 6.218], [5.073, 6.066, 6.372], [10.054, 2.414, 5.862], [3.766, 3.27, 14.675], [2.212, 6.321, 11.806], [5.071, 1.667, 9.354], [2.437, 1.424, 12.345], [5.875, 2.416, 5.581], [7.478, 7.368, 6.41], [3.532, 6.531, 6.412], [8.811, 2.454, 8.492], [5.453, 7.539, 11.146], [6.568, 6.095, 6.947], [9.036, 3.691, 9.474], [2.651, 9.986, 10.54], [3.634, 2.431, 11.901], [2.935, 6.519, 7.933], [3.466, 4.928, 9.895], [10.207, 0.818, 5.524], [3.209, 9.513, 6.396], [3.242, 3.965, 12.226], [2.434, 10.32, 12.109], [3.606, 9.701, 13.062], [6.261, 0.053, 13.041], [8.976, 1.126, 9.468], [2.65, 5.409, 5.598], [6.499, 6.269, 8.568], [6.465, 1.975, 10.057], [4.184, 0.282, 6.02], [2.167, 3.931, 6.139], [1.028, 5.948, 9.584], [8.343, 9.506, 8.037], [10.048, 2.59, 7.472], [7.716, 6.663, 9.566], [1.775, 0.62, 17.511], [9.527, 10.202, 8.934], [8.084, 5.604, 10.708], [0.786, 3.398, 5.436], [3.453, 5.341, 11.45], [5.163, 9.474, 13.513], [10.196, 9.331, 10.076], [4.948, 6.024, 11.663], [0.699, 6.208, 11.176], [2.064, 4.099, 7.774], [3.759, 9.492, 9.472], [4.34, 8.118, 10.155], [1.741, 9.798, 5.8], [8.977, 4.262, 11.0], [8.673, 8.107, 7.242], [3.147, 9.31, 7.998], [10.355, 7.496, 11.727], [4.976, 0.026, 9.356], [10.151, 9.149, 11.681], [3.262, 2.797, 5.735], [2.335, 5.307, 8.844], [6.925, 7.757, 10.512], [8.541, 1.707, 14.518], [5.251, 2.884, 14.203], [0.987, 9.707, 12.504], [0.245, 10.005, 6.334], [3.487, 2.326, 22.996], [1.874, 4.27, 17.129], [0.614, 2.187, 15.551], [1.045, 2.325, 23.057], [8.81, 7.504, 15.722], [2.195, 4.074, 22.631], [8.695, 7.574, 21.042], [0.702, 9.394, 17.703], [10.106, 5.824, 21.532], [8.736, 9.329, 22.993], [7.321, 5.785, 19.018], [4.571, 5.789, 19.386], [2.114, 9.272, 19.152], [9.855, 9.44, 19.363], [0.829, 9.4, 15.602], [8.735, 2.329, 22.995], [6.294, 2.326, 23.05], [2.194, 0.574, 22.63], [5.975, 0.577, 21.232], [7.284, 9.278, 19.133], [7.441, 4.076, 22.624], [3.158, 4.147, 18.997], [1.045, 9.323, 23.055], [-0.392, 2.326, 21.526], [8.697, 0.583, 21.039], [8.462, 4.053, 18.851], [3.196, 0.619, 18.945], [4.606, 2.305, 19.375], [2.074, 2.462, 19.063], [5.44, 9.191, 15.072], [2.194, 7.573, 22.632], [7.888, 6.032, 14.709], [5.808, 2.259, 17.673], [4.856, 5.827, 21.522], [5.97, 4.077, 21.233], [7.441, 7.575, 22.624], [8.695, 9.288, 14.995], [5.762, 9.275, 17.751], [3.447, 0.577, 21.045], [2.887, 6.238, 14.549], [6.294, 5.827, 23.048], [3.488, 9.329, 23.002], [8.49, 0.544, 18.868], [3.446, 7.58, 21.045], [8.386, 7.524, 18.989], [7.444, 0.577, 22.622], [0.723, 0.575, 21.241], [-0.39, 9.324, 21.526], [9.826, 2.316, 19.258], [3.324, 4.78, 15.756], [4.64, 7.604, 17.559], [4.857, 2.326, 21.523], [0.061, 6.474, 15.485], [9.781, 7.688, 17.542], [4.606, 9.36, 19.414], [0.721, 4.077, 21.245], [1.047, 5.824, 23.063], [3.49, 5.827, 22.999], [5.128, 5.703, 15.764], [6.295, 9.327, 23.05], [5.572, 8.09, 12.688], [9.808, 5.782, 19.347], [8.692, 4.082, 21.04], [3.443, 4.08, 21.042], [8.736, 5.826, 23.004], [5.952, 2.082, 15.418], [0.723, 7.571, 21.244], [3.196, 7.525, 18.948], [4.856, 9.327, 21.527], [0.646, 2.397, 17.508], [1.882, 7.545, 17.22], [5.972, 7.577, 21.233], [7.24, 7.622, 17.11], [7.294, 2.278, 19.06], [5.003, 2.16, 12.747], [9.773, 0.552, 17.229], [4.476, 3.969, 17.445], [1.628, 7.603, 15.208], [4.583, 0.522, 17.464], [8.915, 10.026, 12.149], [7.101, 3.921, 17.13], [0.52, 5.853, 17.663], [6.313, 4.072, 13.88], [7.148, 0.23, 15.1], [7.589, 1.25, 11.749], [5.799, 5.809, 17.674], [7.077, 0.463, 17.255], [10.22, 0.568, 15.097], [8.138, 3.748, 15.234], [5.945, 6.165, 13.999], [2.021, 5.844, 19.128], [8.427, 3.178, 12.008]]}, "run_times": ["melt and quench of 2 cells with the learned potential PET-MAD, 64 runs (164 atoms): 2,068 to 5,318 s each on 4 vCPUs (AMD EPYC, Intel Xeon).", "r²SCAN relaxation, 128 runs (164 atoms): 130 to 958 s each on 16 vCPUs (AMD EPYC, Intel Xeon).", "HSE06 single point, 4 runs (164 atoms): 495 to 709 s each on 16 vCPUs (AMD EPYC)."]}